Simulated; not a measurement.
{"formula": "Ca6MoO8", "space_group": "I4/mmm", "property": "lattice thermal conductivity", "of": {"temperature_K": 300}, "method": {"name": "the phonons' Boltzmann equation with three-phonon, four-phonon and isotope scattering but none by spins, and wave-like tunnelling between branches, on forces from r²SCAN+U", "program": "The DFT code, phono3py 4.13 and FourPhonon 1.3, with our own scripts for the force constants", "known_error": "Our test against measurement left out runs that failed such a check."}, "notes": ["The crystal is taken as perfectly ordered, and any mixing of its elements on one kind of site, as in a solid solution, would usually lower the conductivity, and greatly if their masses differ widely.", "The forces are those of the antiferromagnetic state that was calculated, at 0 K. Heat that the spins carry is left out, and so is their scattering of phonons. That scattering would lower the lattice's part, above all where the spins are disordered. In our test at 300 K, MnF₂, MnO and MnTe, and NiO and Fe₂O₃ with a U, came out at 0.7 to 1.4 times their measured conductivities, but Cr₂O₃ at 3.4 times.", "An element's sites are numbered in the order in which the structure lists them.", "Wavevectors q are in the reciprocal axes of the conventional cell.", "The remaining notes are on the crystal's structure and ground state.", "The gap in r²SCAN+U may be too narrow, but a U on Mo or W can also open a gap in a crystal that is really a metal.", "r²SCAN+U can choose the wrong magnetic order, or give one to a crystal that really has none.", "With a U, an order of the d orbitals can distort a crystal far more than it really does."], "caution": "Some of these results are doubtful; see the notes after them.", "values": {"conductivity_W_per_m_K": null}, "structure": {"cell": {"a": 6.682, "c": 9.524}, "sites": [["Ca", "4c", 0, 0.5, 0], ["Ca", "8f", 0.25, 0.25, 0.25], ["Mo", "2a", 0, 0, 0], ["O", "4d", 0, 0.5, 0.25], ["O", "4e", 0, 0, 0.225], ["O", "8h", 0.2166, 0.2166, 0]], "relaxed_in": "r²SCAN+U (U = 2.7 eV on Mo)", "starting_structure": "a calculated one from the Alexandria database"}, "ground_state": {"method": "r²SCAN+U", "program": "dft", "energy_above_hull_meV_per_atom": 9, "magnetic_order": "antiferromagnetic"}, "notes_on_the_results": {"notes": ["The conductivity isn't settled, since the fitted force constants miss the harmonic forces by 6.1%, where the limit is 5%. That is a failure of the fit, which in a magnet or a metal can come of the electrons changing their state as the atoms move.", "The fitted force constants miss the cubic forces by 37.4%, where the limit is 25%. That is a failure of the fit, which in a magnet or a metal can come of the electrons changing their state as the atoms move. The solution itself came to 6.33 W/(m K), as a mean over directions. That and the figures below may be far off, and count as no values. The force constants were fitted to the forces in 36 randomly displaced supercells, with Born charges found by perturbation theory with PBEsol+U, on the crystal as relaxed in that, with a U of 4.38 eV on Mo.", "By direction, the solution came to 6.66 W/(m K) in the plane of a and b, and 5.67 along c.", "The heat capacity is 2.40 MJ/(m³ K). In displacements as large as classical thermal motion's, the cubic forces are 19% of the harmonic ones. The strongest bonds set that figure, which says little of a loosely held atom. Over all the modes, most of which carry little heat, the phonons' widths are on average 2.2% of their frequencies. Four-phonon collisions make 4% of the scattering of those that carry the heat.", "Half of the heat is carried by phonons below 75 cm⁻¹, and nine tenths below 232, in a spectrum that reaches 604. Half is carried by free paths of over 34 nm, in modes that hold 0.69% of the heat capacity. Half is carried by phonons that are faster than 4.1 km/s, and half by those that live longer than 8.1 ps. These medians follow whichever modes still carry the heat, so more scattering can raise them.", "By frequency, in steps of 50 cm⁻¹ from zero, the shares of the heat are 23, 40, 18, 5, 5, 3 and 1%, with 4% above 350. By branch, counted from the lowest at each wavevector, the first 6 carry 29, 32, 18, 1, 1 and 2%, and the other 39 together 16%.", "These are the 8 modes with the largest shares of the heat on this mesh of 490 wavevectors, each with its number of equivalent wavevectors, its frequency, speed and lifetime, and their joint share: branch 1 at q = (1/7, 0, 0), ×4, 30 cm⁻¹, 4.2 km/s, 63 ps, 5.5%; branch 3 at q = (1/7, 0, 0), ×4, 55 cm⁻¹, 7.5 km/s, 19 ps, 5.3%; branch 2 at q = (1/7, 1/7, 1/5), ×8, 55 cm⁻¹, 4.4 km/s, 33 ps, 5.0%; branch 2 at q = (1/7, 1/7, 0), ×4, 47 cm⁻¹, 4.4 km/s, 47 ps, 3.9%; branch 3 at q = (1/7, 0, 1/5), ×8, 72 cm⁻¹, 7.1 km/s, 8.2 ps, 3.5%; branch 2 at q = (0, 0, 1/5), ×2, 29 cm⁻¹, 4.1 km/s, 86 ps, 3.5%; branch 1 at q = (0, 0, 1/5), ×2, 29 cm⁻¹, 4.1 km/s, 86 ps, 3.5%; branch 1 at q = (2/7, 1/7, 0), ×8, 66 cm⁻¹, 4.0 km/s, 22 ps, 2.2%. The modes nearest Γ also stand for the longer waves that the mesh misses, so their shares, and those of the lowest frequencies, depend on the mesh.", "It would be 4% higher without four-phonon scattering, 1% higher with one isotope of each element, and the same by relaxation times. Tunnelling between modes gives 7% of it, or 0.47 W/(m K), which is left out of the shares of the heat above. Our own correction for the longest sound waves, which phono3py's mesh samples poorly, gives 14% of the conductivity. In grains of 100 nm, whose walls scatter every phonon, it is 4.25 W/(m K), or 67% as much. Of the heat in those grains, tunnelling aside, half is carried below 102 cm⁻¹ and nine tenths below 272, and the lowest three branches carry 69%. With the bulk crystal's tunnelling, the conductivity within such a grain is 4.49 W/(m K) along a, 4.49 along b and 3.75 along c. Tunnelling isn't calculated again for the mean values without four-phonon scattering, with one isotope of each element and in grains, but is held at 0.47 W/(m K).", "By the fitted force constants, the lowest optical mode at Γ is 127 cm⁻¹, with 96% of its kinetic energy on Ca (54% on Ca1 and 42% on Ca2); and the lowest mode of the waves that double the cell, at q = (1/2, 0, 1/2), is 100 cm⁻¹, with 52% of its kinetic energy on Ca (30% on Ca2 and 23% on Ca1), 27% on Mo and 20% on O (11% on O3).", "A separate calculation of its harmonic spectrum, by frozen waves, found no imaginary mode at its own wavevectors.", "The remaining notes are on the crystal's structure and ground state.", "The crystal's structure is within 0.1 Å of space group Fm-3m.", "The crystal's relaxation began in space group Fm-3m with 15 atoms in the primitive cell, and didn't keep that symmetry."]}, "run_times": {"this_property": ["Drawing of randomly displaced supercells: 2 s on 4 vCPUs (AMD EPYC).", "r²SCAN+U single point, 40 runs (spin-polarised): from 73 s (90 atoms, 2×2×2 k-mesh) to 17 min (150 atoms, 2×2×2 k-mesh) on 16 vCPUs (AMD EPYC), summing to 3.9 h.", "PBEsol+U single point, 2 runs (30 atoms, 36 k-points, spin-polarised): 22 to 23 s each on 4 vCPUs (AMD EPYC).", "PBEsol+U single point (30 atoms, 96 k-points, spin-polarised): 16 s on 16 vCPUs (AMD EPYC).", "PBEsol+U search for the lowest filling of the orbitals (30 atoms, 8 k-points, spin-polarised, light settings): 74 s on 4 vCPUs (AMD EPYC).", "PBEsol+U relaxation (30 atoms, 36 k-points, spin-polarised, 7 steps): 17 s on 16 vCPUs (AMD EPYC).", "PBEsol+U single point with band energies, 3 runs (30 atoms, 96 k-points, spin-polarised): from 14 s (bands at 13 k-points) to 33 s (bands at 42 k-points) on 16 vCPUs (AMD EPYC), summing to 68 s.", "PBEsol+U DFPT permittivity and Born charges with their ground state (30 atoms, 36 k-points, 144-point k-mesh for the field's response in a reduced basis, spin-polarised): 4.4 min on 16 vCPUs (AMD EPYC).", "phono3py and FourPhonon, phonon Boltzmann transport with three-phonon scattering and randomly sampled four-phonon processes, after a fit of force constants to given forces (15 atoms, 490 three-phonon q-points): 3.0 min on 16 vCPUs (AMD EPYC).", "Together these used 65 vCPU-hours."]}}